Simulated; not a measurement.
{"formula": "Sr3LaAl8", "space_group": "R3m", "property": "relaxed structure and formation energy", "method": {"name": "r²SCAN", "program": "dft", "known_error": "On alloys and other crystals with few anions or none in our tests, it missed measured formation enthalpies by 0.05 eV per atom and volumes by 1.5% on average. Its competing phases and elements may have used one too. Put on one zero, their energies agreed within 0.13 meV per atom in nine of ten, but about one magnetic run in fifty ended in another state."}, "notes": ["A learned potential took the relaxation's first steps, and DFT finished it. No distortion of lower symmetry was looked for, except any that an order of spins or orbitals brings, so the crystal may be unstable against one.", "The hull is built from a list of measured and predicted phases of these elements, in the same method. Most of those were relaxed by a learned potential and then loosely by DFT, which in a few left the potential's cell as it was.", "The states at the Fermi level are averaged over about 0.1 eV.", "A label such as Sr1 counts that element's sites, in the structure's order.", "Our list of phases has no other structure of this formula, so none was compared."], "values": {"formation_energy_eV_per_atom": -0.346, "energy_above_hull_meV_per_atom": 14, "cohesive_energy_eV_per_atom": 3.52, "band_gap_eV": 0.0, "states_at_fermi_level_per_eV_per_atom": 0.4, "unenhanced_sommerfeld_coefficient_mJ_per_K2_per_mol_of_atoms": 0.94, "density_g_per_cm3": 3.69, "volume_Å3_per_atom": 23.15, "magnetic_order": "none", "dimensions_of_bonding": 3, "is_polar": true, "nearest_neighbours_Å": {"Al–Al": 2.88, "La–Al": 3.38, "Sr–Al": 3.39}, "neighbours": {"Sr1": "12 Al (9 at 3.39 and 3 at 3.41 Å), 1 Sr at 3.54 Å and 3 La at 3.57 Å", "Sr2": "12 Al (3 at 3.41, 6 at 3.42 and 3 at 3.43 Å) and 4 Sr (1 at 3.54 and 3 at 3.56 Å)", "Sr3": "12 Al (3 at 3.41, 3 at 3.42 and 6 at 3.43 Å), 1 La at 3.55 Å and 3 Sr at 3.56 Å", "La": "12 Al (3 at 3.38, 6 at 3.39 and 3 at 3.41 Å) and 4 Sr (1 at 3.55 and 3 at 3.57 Å)", "Al1": "6 Al (3 at 2.88 and 3 at 2.89 Å), 3 La at 3.41 Å and 3 Sr at 3.41 Å [icosahedron]", "Al2": "6 Al (3 at 2.91 and 3 at 2.93 Å) and 6 Sr at 3.41 Å [icosahedron]", "Al3": "6 Al at 2.88 to 2.93 Å, 4 Sr (1 at 3.39 and 3 at 3.43 Å) and 2 La at 3.39 Å [icosahedron]", "Al4": "6 Al (3 at 2.89, 1 at 2.91 and 2 at 2.93 Å), 1 La at 3.38 Å and 5 Sr (2 at 3.39 and 3 at 3.42 Å) [icosahedron]"}, "lowest_mixture_of_other_formulas": [{"formula": "SrAl2", "space_group": "Imma", "share_of_atoms": 0.75, "formation_energy_eV_per_atom": -0.3, "structure_is_from": "the Materials Project"}, {"formula": "LaAl2", "space_group": "Fd-3m", "share_of_atoms": 0.25, "formation_energy_eV_per_atom": -0.541, "structure_is_from": "the Materials Project"}], "energy_above_that_mixture_meV_per_atom": 14}, "structure": {"cell": {"a": 5.82, "c": 28.409}, "sites": [["Sr", "3a", 0, 0, 0], ["Sr", "3a", 0, 0, 0.1245], ["Sr", "3a", 0, 0, 0.4992], ["La", "3a", 0, 0, 0.6242], ["Al", "3a", 0, 0, 0.3119], ["Al", "3a", 0, 0, 0.8119], ["Al", "9b", 0.166, 0.834, 0.8963], ["Al", "9b", 0.168, 0.832, 0.3944]], "relaxed_in": "r²SCAN", "before_relaxation": {"source": "a calculated one from the Alexandria database", "space_group": "R3m", "cell": {"a": 5.815, "c": 28.658}, "sites": [["Sr", "3a", 0, 0, 0], ["Sr", "3a", 0, 0, 0.125], ["Sr", "3a", 0, 0, 0.4999], ["La", "3a", 0, 0, 0.6255], ["Al", "3a", 0, 0, 0.3123], ["Al", "3a", 0, 0, 0.8126], ["Al", "9b", 0.1662, 0.8338, 0.8967], ["Al", "9b", 0.168, 0.832, 0.3951]]}}, "notes_on_the_results": {"notes": ["The formation energy is relative to fcc Sr (ferromagnetic in r²SCAN, unlike the real metal; the moments lower it by about 8 meV per atom), double hcp La and fcc Al.", "The relaxed crystal is itself among the listed phases, one from Alexandria.", "No moments survive from a start with parallel spins."]}, "run_times": {"relaxation_and_ground_state": ["The learned potential PET-MAD, first guess at the structure, which DFT may not use (12 atoms): 11 s on 4 vCPUs (Intel Xeon).", "r²SCAN single point, 4 runs (12 atoms): from 11 s (108 k-points, light settings) to 37 s (392 k-points) on 4 vCPUs (AMD EPYC), summing to 80 s.", "r²SCAN relaxation (12 atoms, 196 k-points, 4 steps): 14 s on 16 vCPUs (AMD EPYC).", "r²SCAN single point with band energies (12 atoms, 196 k-points, bands at 98 k-points): 13 s on 16 vCPUs (AMD EPYC).", "Together these used 13 vCPU-minutes."]}}